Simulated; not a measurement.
{"title": "Hf dissolved in W", "series": ["Guests in W, on the host's site", "Hf in elemental metals, on the host's site"], "method": "Plane-wave PAW DFT in our DFT code, in a neutral periodic cell of the ideal crystal, of fixed size, at 0 K, with no zero-point energy or spin–orbit coupling. The learned potential PET-OMat-S 1.0 proposed starting structures, and gives none of the values. r²SCAN relaxed them with quicker settings: a 2×2×2 k-mesh, a smearing of 0.2 eV, coarser grids, larger cores for a host's late metals, and plane waves that fade out around 390 eV. r²SCAN's energies are single points at those structures, on a 5×5×5 mesh (interpolated from a coarser one) with that cutoff at 390 eV and a search for lower electronic and magnetic states, and are extrapolated from a smearing of 0.1 eV to none. PBEsol, RPBE and optB86b-vdW gave single points on the coarse mesh, with spin only where r²SCAN has moments and with those structures stretched to each one's own lattice, and take r²SCAN's correction for the mesh.", "definitions": "A solution energy is that of putting one guest atom in the crystal, and is positive where that costs energy. The guest comes from hexagonal close-packed Hf. A removed host atom joins the host. A relaxation volume is by how much the defect would swell a free crystal, from the cell's pressure. The strain energy is roughly what that swelling would take off the solution energy, and hasn't been taken off. A route's highest saddle includes the making of any vacancy, and so is its activation energy in equilibrium, along its easiest direction. Routes and sites that aren't listed aren't compared, and may be lower.", "known_errors": "These solution energies haven't been checked against measurements. In metals, solutes' activation energies by vacancies were on average 6% off the measured ones, and their differences 74%. That misses our mark for the differences. In tests, a final mesh 1.6 times as dense moved 9 solution energies by 0.03 eV on average (0.9% of their size, and 0.06 eV at most). Cells of twice the size moved 15 solution energies by 0.05 eV on average (1.4% of their size, and 0.19 eV at most). VASP in our DFT code's place moved 9 solution energies by 0.01 eV on average (0.3% of their size, and 0.03 eV at most).", "host": {"name": "W", "structure": "body-centred cubic", "space_group": "Im-3m (229)", "r²SCAN lattice constants, Å": [3.169, 3.169, 3.169], "r²SCAN bulk modulus, GPa": 319, "supercell": "108 sites, at least 13.44 Å from their images"}, "sites": {"on the W site": {"solution energy, eV": {"r²SCAN": -0.15, "PBEsol": -0.24, "RPBE": -0.1, "optB86b-vdW": -0.27}, "agreement": "r²SCAN, PBEsol, RPBE and optB86b-vdW put it from -0.27 to -0.10 eV, a spread of 113% of r²SCAN's value.", "in r²SCAN": {"guest's nearest atoms' distances, Å": {"W": [2.79, 2.79, 2.79, 2.79, 2.79, 2.79, 2.79, 2.79, 3.18, 3.18, 3.18, 3.18, 3.18, 3.18]}, "guest's Bader charge, e": 1.3, "guest's Bader volume, Å³": 12.3, "guest's moment, μB": 0.0, "relaxation volume, Å³": 3.9, "those distances in the perfect crystal, Å": {"W": [2.74, 2.74, 2.74, 2.74, 2.74, 2.74, 2.74, 2.74, 3.17, 3.17, 3.17, 3.17, 3.17, 3.17]}, "guest's distance from the site, Å": 0.0, "largest move of a host atom, Å": 0.04, "strain energy of the fixed cell, eV": 0.01, "atoms around the guest (x y z from it, Å)": "W -1.61 -1.61 1.61; W -1.61 1.61 -1.61; W 1.61 -1.61 -1.61; W -1.61 -1.61 -1.61; W 1.61 -1.61 1.61; W -1.61 1.61 1.61; W 1.61 1.61 -1.61; W 1.61 1.61 1.61; W -3.18 0.00 0.00; W 3.18 0.00 0.00; W 0.00 -3.18 0.00; W 0.00 0.00 -3.18; W 0.00 0.00 3.18; W 0.00 3.18 0.00"}}}, "compared": {"each route's highest saddle over the guest on its lowest site, eV": {"by vacancies": {"r²SCAN": 5.41, "PBEsol": 5.13, "RPBE": 4.84, "optB86b-vdW": 4.97}}}, "run_times": ["r²SCAN relaxation of the perfect supercell, in our DFT code (108 atoms): 88 s on 16 vCPUs (AMD EPYC).", "r²SCAN single points at the full cutoff, on the fine mesh with a search for lower electronic states, and on the coarse mesh, in our DFT code (108 atoms): 677 s on 16 vCPUs (AMD EPYC).", "single points in PBEsol, RPBE, optB86b-vdW, in our DFT code (108 atoms): 211 s on 8 vCPUs (AMD EPYC).", "relaxations of a reference crystal or molecule in each functional, in our DFT code, 4 runs (1 to 2 atoms): 4 to 14 s each on 8 vCPUs (AMD EPYC).", "a search for single sites' forms with the learned potential PET-OMat-S 1.0, which only proposes structures (108 atoms): 34 s on 4 vCPUs (Intel Xeon).", "r²SCAN relaxations of one site, in our DFT code (108 atoms): 105 s on 8 vCPUs (Intel Xeon).", "r²SCAN single points at the full cutoff, on the fine mesh with a search for lower electronic states, and on the coarse mesh, in our DFT code (108 atoms): 56 s on one H100.", "single points in PBEsol, RPBE, optB86b-vdW, in our DFT code (108 atoms): 11 s on one H100."]}